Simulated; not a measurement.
{"film": "amorphous SiOₓ with x = 1.5", "guest": "Fe", "method": "Plane-wave PAW DFT in our DFT code, at Γ, in fixed periodic cells with one added atom of the guest. Many starts were proposed by a learned potential, and r²SCAN found every structure here, with a cutoff of 330 eV, coarse grids and a held total spin. Energies are single points at those structures, with a free spin and the program's search for lower electronic states, in r²SCAN, r²SCAN+rVV10 and PBEsol at 570 eV, and in HSE06 and DD-PBE0 at 510 eV. (The cutoffs are smooth, and the program's warnings quote their upper ends, 10% higher.) Another method may prefer another site, spin or path than r²SCAN's. DD-PBE0 is PBE0 with 1/ε∞ of exact exchange, here 0.39. A full shell with a wide gap was tested for a magnetic state only in r²SCAN. There is no spin–orbit coupling, and no thermal or zero-point term. A cell's highest filled and lowest empty Kohn–Sham levels are given where they lie at the guest, shifted for its images, which can put them outside the gap.", "cells": "The film is modelled by 5 periodic cells, with no surface, which were chosen from 12 for a low energy and a wide gap. Each was built from chosen groups, with no dangling bond, by Wooten, Winer and Weaire's bond switching on our own rough springs, at a chosen 2.2 g/cm³, so its chemistry is assumed, and a deposited film has more defects. The learned potential PET-MAD-S 1.6 then relaxed each, with or without a brief anneal, and kept whichever of 60 or more local disturbances lowered it, and r²SCAN+rVV10 relaxed it to zero stress. This record uses 2 of them.", "check_against_measurements": "We found no measured energy of solution or charge level to check these against. Ten ions' bonds in silica, two silicate glasses and As₂Se₃ were a mean of 3.7% from those in X-ray absorption, and mostly too long, which missed our mark of 3%. The measured ions have compensating charges nearby, which these lack, and six are in a glass of another composition.", "known_errors": "Cells scatter by a median 0.14 eV, and in 10 trials another seed's first search moved the stablest energy by a mean of 0.15 eV (each about 6% of a typical one), and at worst by 0.65 eV. In cells four times as large, 9 energies at charge +1 moved by a mean of 0.02 eV (about 1%), 16 at +2 by 0.10 eV (2%), and 10 at higher charges by 0.25 eV (5%), and at worst by 0.53 eV. About a tenth of charged sites have a potential that is centred away from the guest, and can be further off. VASP's r²SCAN, at the same structures, differed from 21 energies of solution by a mean of 0.04 eV (1.5%). A search twice as hard found a site over 0.1 eV lower for 16 of 81 charges, and ended that much higher for 3. Real films have rarer and deeper sites, and other defects, than a few small cells do, and their density may differ.", "film_alone": {"atoms_in_a_cell": {"Si": 44, "O": 66}, "density_g_per_cm3": 2.22, "r²SCAN_permittivity_at_Γ_as_a_median_of_three_cells": {"static": 4.45, "optical": 2.58}, "gap_at_Γ_eV": {"r²SCAN": 3.25, "r²SCAN+rVV10": 3.2, "PBEsol": 2.83, "HSE06": 4.02, "DD-PBE0": 5.84}}, "definitions": "An energy of solution is that of moving one atom from its own crystal (ferromagnetic bcc Fe, relaxed in each semilocal method on a dense mesh), or from the vacuum, to the lowest site found in a cell. Any electrons go to or from the middle of that method's gap. A real contact sets another Fermi level, and each eV higher adds the charge × 1 eV, so a negative energy needn't mean that the metal dissolves. A charge is the whole cell's, and needn't be the guest's oxidation state. Its images are corrected by Kumagai and Oba's scheme. Charges from −1 to +3 were tried. A learned potential relaxed over 100 starts in a cell, in its voids and its bonds, and at each charge r²SCAN relaxed the lowest few and some others. The guest replaces no atom, so a slow reaction with the film could end lower. A charge has values only if r²SCAN leaves no loose electron, hole or spin in the film in at least half of the cells, though the film's own bonds may take up or give a pair of electrons. A level under 0 or over the gap lies in a band. Two of the film's atoms count as bonded up to 0.33 Å over their covalent radii's sum, unless both are Si, Ge, B or P and they share two or more N, O or C neighbours. A bond is listed as broken or made only if their distance also changes by over 0.5 Å, and a metal's contacts with metals, Si or Ge aren't listed.", "stablest_charge_at_mid-gap": {"r²SCAN": "0", "r²SCAN+rVV10": "0", "PBEsol": "0", "HSE06": "0", "DD-PBE0": "+1"}, "its_mean_energy_of_solution_eV": {"from_its_crystal": {"r²SCAN": 2.63, "r²SCAN+rVV10": 2.59, "PBEsol": 2.48}, "from_the_free_atom": {"r²SCAN": -2.0, "r²SCAN+rVV10": -2.29, "PBEsol": -3.18, "HSE06": -0.62, "DD-PBE0": 0.21}}, "references'_moments_μB": {"the_free_atom": 4.0, "an_atom_of_its_crystal": {"r²SCAN": 2.6, "r²SCAN+rVV10": 2.6, "PBEsol": 2.1}}, "mean_charge_levels_over_the_valence_edge_eV": {"r²SCAN": {"+2/+1": -0.14, "+1/0": 1.16, "0/−1": 2.17}, "r²SCAN+rVV10": {"+2/+1": -0.12, "+1/0": 1.14, "0/−1": 2.18}, "PBEsol": {"+2/+1": -0.85, "+1/0": 0.67, "0/−1": 1.6}, "HSE06": {"+2/+1": 1.01, "+1/0": 1.83, "0/−1": 2.88}, "DD-PBE0": {"+2/+1": 2.66, "+1/0": 2.95, "0/−1": 4.24}}, "methods_agree_on": {"the_stablest_charge": false, "the_sign_from_its_crystal": true, "the_sign_from_the_free_atom": false}, "by_charge": {"−1": {"mean_from_its_crystal_eV": {"r²SCAN": 3.18, "r²SCAN+rVV10": 3.17, "PBEsol": 2.66}, "mean_from_the_free_atom_eV": {"r²SCAN": -1.45, "r²SCAN+rVV10": -1.72, "PBEsol": -2.99, "HSE06": 0.24, "DD-PBE0": 1.56}, "r²SCAN_lowest_sites": {"cell 1": {"from_its_crystal_eV": 3.37, "charge_correction_in_that_eV": 0.35, "film's_bonds_changed": {"broken": {"Si–Si": 2}, "made": {"Si–Si": 1}}, "neighbours_Å": "Si 2.17, Si 2.20, Si 2.23, Si 2.24, Si 2.29", "cell's_moment_μB": 1.0, "guest's_Hirshfeld_moment_μB": 1.16, "highest_filled_level": {"over_the_film's_valence_edge_eV": 2.16, "share_on_the_guest": 0.35}, "lowest_empty_level": {"over_the_film's_valence_edge_eV": 3.75, "share_on_the_guest": 0.29}, "atoms_within_3.6_Å_of_the_guest_xyz": "Si 2.09 0.27 -0.49; Si -1.62 1.40 0.50; Si -1.60 -1.48 0.45; Si 0.23 -1.92 -1.14; Si 0.47 2.24 0.02; O -0.83 -2.83 -0.23; O -0.33 -1.71 -2.70; O -2.72 1.72 -0.70; O 3.35 -0.22 0.47; O -1.97 -1.89 2.03; O -3.13 -1.50 -0.24; O 1.55 -2.86 -1.33; O 2.90 0.72 -1.84; O -2.33 1.88 1.92"}, "cell 2": {"charge_correction_in_that_eV": 0.34, "film's_bonds_changed": {"broken": {"Si–Si": 2}}, "neighbours_Å": "Si 2.05, Si 2.08, Si 2.23, Si 2.33, O 2.56", "cell's_moment_μB": 1.0, "guest's_Hirshfeld_moment_μB": 1.02, "highest_filled_level": {"over_the_film's_valence_edge_eV": 1.98, "share_on_the_guest": 0.57}, "lowest_empty_level": {"over_the_film's_valence_edge_eV": 3.48, "share_on_the_guest": 0.48}}}}, "0": {"mean_from_its_crystal_eV": {"r²SCAN": 2.63, "r²SCAN+rVV10": 2.59, "PBEsol": 2.48}, "mean_from_the_free_atom_eV": {"r²SCAN": -2.0, "r²SCAN+rVV10": -2.29, "PBEsol": -3.18, "HSE06": -0.62, "DD-PBE0": 0.24}, "r²SCAN_lowest_sites": {"cell 1": {"from_its_crystal_eV": 2.77, "film's_bonds_changed": {"broken": {"Si–Si": 1, "Si–O": 1}, "made": {"Si–O": 1, "Si–Si": 1}}, "neighbours_Å": "O 2.04, Si 2.08, O 2.16, Si 2.22, Si 2.30", "cell's_moment_μB": 2.0, "guest's_Hirshfeld_moment_μB": 1.95, "highest_filled_level": {"over_the_film's_valence_edge_eV": 1.54, "share_on_the_guest": 0.8}, "atoms_within_3.6_Å_of_the_guest_xyz": "O -1.49 -0.84 1.12; Si 0.40 1.87 -0.84; O 0.12 -1.55 -1.50; Si 1.68 0.91 1.13; Si 0.12 -0.07 -2.30; O 2.06 -0.26 2.28; Si -1.11 -1.22 2.72; Si -2.81 -1.47 0.25; O -0.44 3.17 -0.39; O 1.19 2.22 2.06; O -3.14 -0.29 -0.83; O 1.63 2.43 -1.71; O -1.19 0.13 -3.25; Si -0.18 -3.15 -1.63; O 3.23 1.38 0.73; O 1.40 -0.28 -3.30"}, "cell 2": {"film's_bonds_changed": {"broken": {"Si–Si": 1}}, "neighbours_Å": "Si 2.10, Si 2.12, Si 2.23, O 2.35, Si 2.54", "cell's_moment_μB": 2.0, "guest's_Hirshfeld_moment_μB": 1.78, "highest_filled_level": {"over_the_film's_valence_edge_eV": 0.52, "share_on_the_guest": 0.35}, "lowest_empty_level": {"over_the_film's_valence_edge_eV": 2.19, "share_on_the_guest": 0.58}, "atoms_within_3.6_Å_of_the_guest_xyz": "Si 0.41 -1.86 -0.88; Si -0.99 0.50 -1.81; Si 0.06 -1.18 1.89; O 2.06 1.03 0.44; Si -2.51 -0.16 0.34; Si 2.05 0.15 1.87; O -1.43 2.08 -2.02; O -0.74 -2.95 -1.10; O -0.98 3.24 0.39; O 1.70 -2.55 -1.56; O -1.67 -0.36 -3.01; O -2.88 -0.13 1.96; O -0.47 2.25 2.73; O 0.86 -2.55 2.38"}}}, "+1": {"mean_from_its_crystal_eV": {"r²SCAN": 3.08, "r²SCAN+rVV10": 3.05, "PBEsol": 3.22}, "mean_from_the_free_atom_eV": {"r²SCAN": -1.54, "r²SCAN+rVV10": -1.83, "PBEsol": -2.44, "HSE06": -0.44, "DD-PBE0": 0.21}, "r²SCAN_lowest_sites": {"cell 1": {"from_its_crystal_eV": 2.77, "charge_correction_in_that_eV": 0.38, "film's_bonds_changed": {"broken": {"Si–Si": 1, "Si–O": 1}, "made": {"Si–O": 1}}, "neighbours_Å": "O 2.08, O 2.08, Si 2.39", "cell's_moment_μB": 3.0, "guest's_Hirshfeld_moment_μB": 2.95, "highest_filled_level": {"over_the_film's_valence_edge_eV": 0.01, "share_on_the_guest": 0.79}, "lowest_empty_level": {"over_the_film's_valence_edge_eV": 1.81, "share_on_the_guest": 0.7}, "atoms_within_3.6_Å_of_the_guest_xyz": "O -1.25 1.20 1.15; O 0.25 -1.57 -1.35; Si 2.25 0.62 0.53; Si 1.88 -1.28 -1.03; Si -0.28 2.08 2.27; O -0.98 2.45 -1.84; Si 1.62 2.77 1.17; Si -2.95 1.44 1.02; O -3.11 -1.67 0.21; Si -0.54 -2.41 -2.55"}, "cell 2": {"charge_correction_in_that_eV": 0.33, "film's_bonds_changed": "none", "neighbours_Å": "O 2.06, Si 2.07, Si 2.12, Si 2.24", "cell's_moment_μB": 1.0, "guest's_Hirshfeld_moment_μB": 1.12, "lowest_empty_level": {"over_the_film's_valence_edge_eV": 0.69, "share_on_the_guest": 0.38}, "atoms_within_3.6_Å_of_the_guest_xyz": "O 1.69 1.15 0.21; Si 0.04 -1.80 -1.02; Si -0.29 -1.14 1.76; Si -1.60 0.35 -1.54; Si 1.76 0.28 1.64; O -1.67 1.97 -1.79; O -1.18 -2.84 -1.10; O 1.23 -2.45 -1.87; Si -3.43 -0.11 0.02; O 0.54 -2.37 2.43; Si 2.96 1.55 -0.85; O 3.03 -0.72 1.60"}}}, "+2": {"mean_from_its_crystal_eV": {"r²SCAN": 4.85, "r²SCAN+rVV10": 4.78, "PBEsol": 5.49}, "mean_from_the_free_atom_eV": {"r²SCAN": 0.22, "r²SCAN+rVV10": -0.11, "PBEsol": -0.17, "HSE06": 0.57, "DD-PBE0": 0.47}, "r²SCAN_lowest_sites": {"cell 1": {"from_its_crystal_eV": 4.63, "charge_correction_in_that_eV": 1.42, "film's_bonds_changed": {"broken": {"Si–Si": 1, "Si–O": 1}, "made": {"Si–O": 1, "Si–Si": 1}}, "neighbours_Å": "O 2.06, O 2.10, O 2.21, Si 2.63", "cell's_moment_μB": 4.0, "guest's_Hirshfeld_moment_μB": 3.58, "lowest_empty_level": {"over_the_film's_valence_edge_eV": -0.67, "share_on_the_guest": 0.82}}}}}, "charges_with_no_value": {"+3": "In r²SCAN a hole lies in the film, or in a new bond between its anions, in most or all of the cells."}, "doubts": ["Some of these results are doubtful; see the notes after them."], "notes_on_the_results": {"doubts": ["At charge 0 in cell 1, the film ends 0.75 eV lower in r²SCAN once the guest is taken out again, and that gain isn't counted.", "At charge +1 in cell 1, the film ends 0.75 eV lower in r²SCAN once the guest is taken out again, and that gain isn't counted.", "At charge +1, the cells' sites rank quite differently in PBEsol, HSE06 and DD-PBE0 than in r²SCAN, so the mean there is probably too high, and its levels unsure.", "At charge +2 in cell 1, the film ends 0.75 eV lower in r²SCAN once the guest is taken out again, and that gain isn't counted."]}, "run_times": ["the guest's starting places, by geometry alone, 2 runs: 8 to 9 s each on 4 vCPUs (AMD EPYC 9755).", "relaxations with a learned potential, and not DFT, 20 runs (111 atoms): 5 to 31 s each on one shared H100.", "relaxations at each charge, in r²SCAN at the searches' cutoff, in our DFT code, 2 runs (111 atoms): 365 to 375 s each on one H100.", "single points in r²SCAN, then r²SCAN+rVV10, then PBEsol, with the search for lower states, in our DFT code, 10 runs (110 to 111 atoms): 56 to 461 s each on 8 vCPUs (AMD EPYC, AMD EPYC 9755).", "single points in HSE06, then DD-PBE0, with the search for lower states, in our DFT code, 2 runs (110 atoms): 13 to 14 s each on one H200.", "relaxations at each charge, in r²SCAN at the searches' cutoff, in our DFT code (111 atoms): 1,882 s on 4 vCPUs (AMD EPYC 9755).", "relaxations of the film with the guest taken out, in r²SCAN at the searches' cutoff, in our DFT code, 3 runs (110 atoms): 86 to 353 s each on 4 vCPUs (AMD EPYC 9755).", "single points in r²SCAN, with the search for lower states, in our DFT code, 2 runs (110 atoms): 63 to 128 s each on 8 vCPUs (AMD EPYC 9755).", "single points in HSE06, then DD-PBE0, with the search for lower states, in our DFT code, 8 runs (111 atoms): 32 to 56 s each on one H100.", "the free atom in r²SCAN, in our DFT code (1 atoms): 56 s on 8 vCPUs (AMD EPYC).", "the free atom in r²SCAN+rVV10, in our DFT code (1 atoms): 90 s on 8 vCPUs (AMD EPYC).", "the free atom in PBEsol, in our DFT code (1 atoms): 75 s on 8 vCPUs (AMD EPYC).", "the free atom in HSE06, in our DFT code (1 atoms): 60 s on 8 vCPUs (AMD EPYC).", "the free atom in DD-PBE0, in our DFT code (1 atoms): 199 s on 8 vCPUs (AMD EPYC 9755).", "the guest's own crystal, relaxed in r²SCAN, in our DFT code (1 atoms): 8 s on 8 vCPUs (AMD EPYC).", "the guest's own crystal, relaxed in r²SCAN+rVV10, in our DFT code (1 atoms): 10 s on 8 vCPUs (AMD EPYC).", "the guest's own crystal, relaxed in PBEsol, in our DFT code (1 atoms): 7 s on 8 vCPUs (AMD EPYC)."]}